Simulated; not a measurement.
{"formula": "PdSe2", "space_group": "C2/c", "property": "pair of antisites", "of": {"defect": "Pd and Se on each other's sites", "charge": 0}, "method": {"name": "r²SCAN supercell, relaxed in a fixed cell", "program": "dft", "known_error": "It wasn't checked against measurement; in seven tests a larger cell changed it by up to 0.34 eV, and may change it by more where the two atoms aren't neighbours or leave their sites."}, "notes": ["Two nearby atoms of unlike elements, from among Pd and Se, were exchanged in a supercell of 60 atoms that repeats every 11.0 Å, and all atoms were relaxed in the fixed cell.", "Only the neutral defect was calculated, though in a crystal with a gap a charged one may cost less."], "caution": "Some of these results are doubtful; see the notes after them.", "values": {"energy_to_exchange_two_nearby_atoms_eV": 1.94}, "structure": {"cell": {"a": 10.951, "b": 4.183, "c": 6.712, "beta": 124.91}, "sites": [["Pd", "4c", 0.25, 0.25, 0], ["Se", "8f", 0.109, 0.1624, 0.556]], "relaxed_in": "r²SCAN", "starting_structure": "a calculated one from the Open Quantum Materials Database"}, "ground_state": {"method": "r²SCAN", "program": "dft", "energy_above_hull_meV_per_atom": 0, "magnetic_order": "none"}, "notes_on_the_results": {"notes": ["The pair is Pd–Se (2.48 Å), whose exchange takes 1.94 eV.", "The mean distance to the atoms that were nearest to each site goes from 2.48 to 2.68 Å with Se on Pd's site (1 Pd and 3 Se, which end at 2.43 to 2.96 Å) and from 2.47 to 2.54 Å with Pd on Se's site (2 Se and 1 Pd, which end at 2.43 to 2.74 Å). The distances that shorten by 0.4 Å or more, to under 3.6 Å, are 1 Pd–Se from 3.37 to 2.85 Å and 1 Pd–Se from 3.49 to 3.08 Å.", "The crystal's gap in r²SCAN is 0.14 eV, and the swap leaves no level deep in it, and no free electrons or holes.", "A learned potential (PET-OMat) gave DFT its first guess, and found no other low minimum by pushing the atoms around this pair, leaving aside any in which it goes back. The relaxation kept any symmetry that the pair has, which may be all that stops its atoms from going back.", "The remaining notes are on the crystal's structure and ground state.", "In r²SCAN, a gap as narrow as this crystal's is often half the real one, or less."]}, "run_times": {"this_property": ["The learned potential PET-OMat, relaxations of a supercell with an antisite pair (60 atoms, 1 defect position): 24 s on 16 vCPUs (Intel Xeon).", "r²SCAN relaxation in a fixed cell, 2 runs (60 atoms, 12 k-points): 92 s (4 steps) and 2.0 min (6 steps) on 16 vCPUs (AMD EPYC).", "r²SCAN single point, 3 runs (60 atoms): from 1.8 min to 2.5 min (both of those: 12 k-points, spin-polarised) on 16 vCPUs (AMD EPYC), summing to 6.6 min.", "r²SCAN single point (6 atoms, 120 k-points): 10 s on 4 vCPUs (AMD EPYC).", "Together these used 2.8 vCPU-hours.", "Its runs, timed or not, include those on the perfect crystal."]}}